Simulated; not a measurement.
{"material": "amorphous SiO₂/largely crystalline HfO₂ with an oxide layer of 50% Dy and 50% Ra, at 3.6×10¹⁴ cations/cm²", "family": "thinner and thicker dipole layers between amorphous silica and largely crystalline hafnia", "design": {"dopant": "Ra", "codopant": "Dy", "share": 50, "cations": 4}, "added_cations_1e14_per_cm2": {"Dy": 1.81, "Ra": 1.81}, "method": "Learned potentials made this structure. NEP89 quenched the two films, and PET-MAD relaxed them, and then, with every mass set to 25 u, melted the middle of the stack at 5000 K, held it at 3200 K for 4.5 ps, cooled it to 1400 K in 9 ps and then to 100 K, and relaxed it. r²SCAN in our DFT code at 500 eV (PAW, Γ point, dipole correction) then relaxed it for up to 12 steps, towards 0.12 eV/Å. Atoms tagged 0 stayed where the potentials put them, and those tagged 2 moved as one body. The undoped stacks' and crystalline oxides' values were calculated beforehand in our DFT code, with the same PAW files. A threshold shift is the vacuum step of a blank, which is the same stack with a layer of HfO₂, less this stack's. The learned potential is poor for open 4f shells, so it melted Y in place of Dy, and only the DFT relaxation tells the two apart. There Dy is trivalent, with its 4f electrons held in the core, so their levels are left out of the gap. The blank's layer has as many cations as this one. What HSE06 adds to the blank is taken from a blank with eight. No cell was tested for whether bonds still join the silica to the hafnia.", "check_against_measurements": "At this dose the method failed its check. With La, Al and Y, mean shifts from the blank were 0.165 V off, where predicting no shift gives 0.166, though the three came out in the measured order. From the stack with no layer, which wasn't the check's zero, they were 0.05 V off. The measured values were interpolated or scaled from other doses, and the other elements and quantities are unchecked at this one. Measured with Dy alone, in other stacks: about −0.25 V from a 1 nm cap, of which an unknown share reached the interface (Van Elshocht et al., Journal of Vacuum Science and Technology B 27, 209, 2009). No measured shift was compared for Ra.", "limits": "There is no silicon channel, gate metal or fixed charge, and the layer was put at the interface by hand. The potentials have no explicit long-range electrostatics. PET-MAD's energies favour large dipoles more than r²SCAN's do, so it probably exaggerates differences between layers. The slab's free faces can set its gap. The melt's height is fixed by an assumed volume for each oxide, which the added thickness mostly repeats.", "note": "This is one small glass. Its step scatters from glass to glass by 0.6 to 1.2 V, depending on the layer, so only the mean of many is a prediction. A state's shares are as our DFT code divides it among the atoms, and another division would give other shares.", "caution": "Some of these results are doubtful; see the notes after them.", "zero_of_the_shifts": "The blank only adds HfO₂ to HfO₂, which should shift nothing, yet its vacuum step lies 0.21 ± 0.05 V from that of the stack with no layer, for an unknown cause. So the zero of these shifts is unsure by about that much, and those from the blank were mostly more negative than the measured ones.", "threshold_shift_of_all_cells_V": {"mean": -0.518, "standard_error": 0.079, "cells": 128, "mean_from_the_stack_with_no_layer": -0.305}, "r2SCAN": {"vacuum_step_hafnia_less_silica_eV": -0.275, "slab_gap_eV": 4.205, "highest_filled_state_shares": {"O": 0.95, "Si": 0.0, "Hf": 0.05, "Dy": 0.0, "Ra": 0.0}, "lowest_empty_state_shares": {"O": 0.68, "Si": 0.18, "Hf": 0.11, "Dy": 0.01, "Ra": 0.03}, "threshold_shift_V": -1.512, "largest_force_left_eV_per_angstrom": 0.111, "dopants": {"Dy": {"effective_coordination_number": 5.78, "oxygen_bond_angstrom": 2.3, "share_of_its_oxygens_on_Si": 0.45, "share_of_its_oxygens_on_Hf": 0.73}, "Ra": {"effective_coordination_number": 5.98, "oxygen_bond_angstrom": 2.847, "share_of_its_oxygens_on_Si": 0.09, "share_of_its_oxygens_on_Hf": 1.0}}, "Si_O_Si_bridges": 42, "oxygens_on_one_Si": 12, "O_O_bonds": 0}, "structure_from_the_learned_potentials": {"cell_angstrom": [10.5, 10.5, 28.0], "elements": "O O O O O Si Si O Si Si Si Si O O O O O O Si O O O Si O Si Si O Si Si O O O O O O Si O O O O Si O O O O Si Si Si O O O Si Si Si O O O O O O O Si O O O Si O O Si Si O O Hf O O O Hf Hf O O O O Hf O O Hf O O Hf O Hf O O O Hf O O O O O Hf Hf O O O O O O O Hf O O O O O O O Hf Hf Hf Hf O O O O O Hf O O Hf Hf O O Hf Hf O O Hf Hf O Hf Hf O O O Dy O O Ra Ra O O Dy", "tags": "000111011101001011000011101100111010001100010100101011000010011110001111122112112121112111222211122221122222211211121122211122222212112112111221111111111", "positions_angstrom": [[0.65, 7.372, 8.566], [7.923, 1.244, 8.795], [8.606, 9.774, 5.782], [10.15, 4.159, 11.774], [10.197, 0.416, 14.522], [7.708, 6.906, 9.966], [7.054, 9.508, 6.224], [5.66, 5.559, 12.559], [8.649, 2.631, 9.024], [5.014, 0.879, 11.297], [3.577, 5.791, 7.157], [2.296, 1.909, 12.396], [9.646, 9.429, 8.089], [1.666, 3.479, 5.23], [8.966, 7.886, 10.061], [0.365, 2.667, 7.328], [0.918, 5.817, 13.368], [3.933, 6.818, 10.879], [6.63, 6.561, 6.96], [2.725, 1.775, 6.851], [2.504, 6.864, 6.558], [7.392, 6.573, 8.404], [8.063, 3.804, 14.519], [10.04, 1.969, 9.63], [1.679, 6.455, 14.687], [6.426, 0.661, 8.532], [5.447, 0.53, 9.796], [8.583, 4.286, 11.501], [10.016, 9.482, 6.521], [9.395, 3.806, 5.457], [8.033, 3.341, 10.331], [8.16, 5.731, 10.974], [4.516, 9.991, 11.935], [0.58, 0.2, 6.338], [6.4, 7.509, 10.702], [1.262, 1.297, 7.341], [8.175, 3.65, 7.77], [7.003, 2.709, 5.531], [1.112, 7.964, 14.831], [4.244, 4.283, 10.654], [0.353, 3.848, 6.181], [1.536, 0.612, 8.77], [5.041, 6.431, 7.248], [7.817, 3.855, 12.865], [3.737, 4.37, 6.411], [5.308, 6.93, 11.747], [5.783, 1.675, 5.84], [3.136, 2.977, 5.846], [4.641, 3.292, 14.159], [4.432, 2.27, 5.113], [1.287, 2.703, 16.831], [7.929, 3.869, 6.183], [3.245, 5.463, 10.202], [0.547, 0.754, 10.049], [6.676, 9.743, 7.797], [6.801, 7.912, 6.055], [5.627, 1.62, 7.474], [6.175, 0.134, 5.398], [6.128, 1.823, 11.974], [0.434, 5.36, 6.798], [0.163, 8.031, 6.105], [10.205, 8.532, 9.29], [0.22, 9.67, 10.354], [1.197, 5.559, 16.0], [1.983, 3.469, 12.749], [0.928, 6.899, 7.011], [2.892, 5.455, 8.588], [7.207, 5.324, 6.073], [4.695, 9.382, 13.434], [1.092, 4.726, 12.205], [1.781, 5.333, 10.888], [3.392, 9.134, 14.274], [9.816, 5.087, 16.622], [1.464, 0.094, 20.874], [10.209, 8.199, 22.884], [4.842, 5.057, 16.683], [8.464, 7.122, 18.504], [3.212, 1.51, 21.358], [5.888, 7.775, 16.373], [9.554, 10.252, 17.13], [6.713, 0.141, 22.829], [2.44, 1.102, 13.746], [10.21, 6.759, 21.361], [5.743, 10.339, 14.201], [10.205, 7.134, 19.305], [8.166, 3.506, 18.889], [4.96, 7.874, 21.071], [3.892, 7.041, 18.79], [5.464, 8.254, 18.207], [10.293, 4.178, 18.428], [4.961, 9.347, 22.459], [8.472, 5.345, 20.875], [3.211, 0.141, 22.831], [8.458, 7.871, 21.073], [4.936, 1.212, 18.344], [3.732, 1.927, 11.569], [9.568, 3.577, 15.189], [6.707, 8.2, 22.887], [4.961, 2.625, 21.067], [6.712, 5.39, 22.83], [4.961, 4.096, 22.458], [1.478, 3.032, 18.806], [9.307, 7.072, 16.672], [10.214, 5.39, 22.834], [3.211, 5.392, 22.832], [3.212, 8.201, 22.885], [8.472, 0.094, 20.875], [1.463, 5.344, 20.875], [10.213, 0.139, 22.832], [10.289, 1.432, 16.23], [10.229, 1.462, 19.288], [8.462, 2.622, 21.072], [6.506, 6.698, 19.209], [1.518, 0.141, 16.376], [8.618, 2.167, 17.465], [1.46, 7.872, 21.074], [6.825, 1.394, 19.298], [1.561, 9.962, 14.604], [3.21, 6.761, 21.36], [6.709, 6.761, 21.361], [1.462, 9.346, 22.46], [2.965, 4.269, 18.387], [4.267, 2.159, 16.669], [3.08, 1.678, 19.222], [4.966, 0.098, 20.874], [10.213, 2.949, 22.882], [8.462, 9.345, 22.46], [6.71, 2.951, 22.883], [1.464, 2.622, 21.07], [1.464, 4.095, 22.459], [8.462, 0.372, 18.665], [3.214, 2.95, 22.884], [7.528, 8.992, 18.449], [4.782, 5.138, 18.664], [6.71, 1.512, 21.359], [8.138, 5.185, 17.839], [3.24, 6.013, 14.619], [8.465, 4.096, 22.459], [5.607, 1.553, 15.272], [4.3, 9.851, 18.231], [5.194, 3.578, 12.287], [10.213, 1.509, 21.358], [4.962, 5.346, 20.873], [7.593, 5.244, 15.058], [1.21, 1.261, 11.418], [3.077, 3.96, 15.975], [6.204, 3.746, 18.853], [6.316, 0.602, 16.855], [1.673, 8.982, 18.423], [8.156, 9.058, 15.269], [7.272, 2.468, 14.921], [5.37, 7.902, 13.102], [5.483, 6.149, 14.963]]}, "structure_after_r2SCAN": {"cell_angstrom": [10.5, 10.5, 28.0], "elements": "O O O O O Si Si O Si Si Si Si O O O O O O Si O O O Si O Si Si O Si Si O O O O O O Si O O O O Si O O O O Si Si Si O O O Si Si Si O O O O O O O Si O O O Si O O Si Si O O Hf O O O Hf Hf O O O O Hf O O Hf O O Hf O Hf O O O Hf O O O O O Hf Hf O O O O O O O Hf O O O O O O O Hf Hf Hf Hf O O O O O Hf O O Hf Hf O O Hf Hf O O Hf Hf O Hf Hf O O O Dy O O Ra Ra O O Dy", "tags": "000111011101001011000011101100111010001100010100101011000010011110001111122112112121112111222211122221122222211211121122211122222212112112111221111111111", "positions_angstrom": [[0.65, 7.372, 8.566], [7.923, 1.244, 8.795], [8.606, 9.774, 5.782], [10.092, 4.097, 11.699], [10.056, 0.408, 14.299], [7.695, 6.923, 9.963], [7.054, 9.508, 6.224], [5.632, 5.549, 12.464], [8.645, 2.629, 9.018], [4.95, 0.845, 11.267], [3.577, 5.791, 7.157], [2.268, 1.93, 12.43], [9.646, 9.429, 8.089], [1.666, 3.479, 5.23], [8.949, 7.912, 10.056], [0.365, 2.667, 7.328], [0.706, 5.852, 13.261], [3.905, 6.802, 10.805], [6.63, 6.561, 6.96], [2.725, 1.775, 6.851], [2.504, 6.864, 6.558], [7.392, 6.573, 8.404], [7.88, 3.726, 14.418], [10.036, 1.975, 9.63], [1.458, 6.444, 14.618], [6.426, 0.661, 8.532], [5.411, 0.528, 9.76], [8.531, 4.273, 11.451], [10.016, 9.482, 6.521], [9.395, 3.806, 5.457], [7.967, 3.344, 10.28], [8.164, 5.738, 10.94], [4.418, 9.945, 11.836], [0.58, 0.2, 6.338], [6.391, 7.528, 10.697], [1.262, 1.297, 7.341], [8.175, 3.65, 7.77], [7.003, 2.709, 5.531], [0.912, 7.962, 14.795], [4.225, 4.238, 10.617], [0.353, 3.848, 6.181], [1.536, 0.612, 8.77], [5.041, 6.431, 7.248], [7.684, 3.823, 12.754], [3.737, 4.37, 6.411], [5.26, 6.925, 11.695], [5.783, 1.675, 5.84], [3.136, 2.977, 5.846], [4.571, 3.34, 14.05], [4.432, 2.27, 5.113], [0.942, 2.678, 16.69], [7.929, 3.869, 6.183], [3.226, 5.422, 10.196], [0.549, 0.762, 10.058], [6.676, 9.743, 7.797], [6.801, 7.912, 6.055], [5.627, 1.62, 7.474], [6.175, 0.134, 5.398], [6.097, 1.729, 11.951], [0.434, 5.36, 6.798], [0.163, 8.031, 6.105], [10.207, 8.535, 9.293], [0.225, 9.673, 10.349], [0.954, 5.495, 15.878], [1.896, 3.487, 12.772], [0.928, 6.899, 7.011], [2.892, 5.455, 8.588], [7.207, 5.324, 6.073], [4.521, 9.332, 13.347], [1.005, 4.718, 12.168], [1.758, 5.297, 10.872], [3.15, 9.09, 14.064], [9.585, 4.999, 16.544], [1.041, -0.071, 20.69], [9.785, 8.034, 22.7], [4.571, 4.887, 16.531], [8.083, 7.035, 18.288], [2.788, 1.346, 21.174], [5.638, 7.646, 16.17], [9.118, 10.21, 16.82], [6.29, -0.024, 22.645], [2.379, 1.156, 13.804], [9.786, 6.594, 21.177], [5.548, 10.269, 14.155], [9.796, 6.996, 19.129], [7.881, 3.441, 18.78], [4.537, 7.709, 20.887], [3.551, 6.933, 18.532], [5.113, 8.14, 17.965], [9.999, 4.125, 18.365], [4.538, 9.182, 22.275], [8.049, 5.181, 20.691], [2.787, -0.023, 22.646], [8.034, 7.707, 20.889], [4.52, 1.08, 18.217], [3.694, 1.919, 11.58], [9.39, 3.529, 15.036], [6.284, 8.035, 22.703], [4.537, 2.46, 20.883], [6.289, 5.225, 22.646], [4.538, 3.932, 22.274], [1.14, 2.95, 18.668], [9.044, 6.964, 16.507], [9.79, 5.226, 22.65], [2.788, 5.227, 22.648], [2.788, 8.037, 22.701], [8.049, -0.071, 20.691], [1.04, 5.179, 20.691], [9.79, -0.025, 22.648], [9.967, 1.381, 16.046], [9.758, 1.362, 19.092], [8.038, 2.458, 20.888], [6.123, 6.583, 19.015], [1.199, 0.122, 16.296], [8.286, 2.194, 17.265], [1.037, 7.707, 20.89], [6.376, 1.288, 19.14], [1.361, 9.97, 14.534], [2.786, 6.597, 21.176], [6.285, 6.596, 21.177], [1.038, 9.182, 22.276], [2.664, 4.131, 18.227], [4.007, 2.028, 16.505], [2.688, 1.528, 19.05], [4.542, -0.067, 20.69], [9.79, 2.785, 22.698], [8.038, 9.181, 22.276], [6.286, 2.786, 22.699], [1.04, 2.458, 20.886], [1.04, 3.931, 22.275], [7.958, 0.304, 18.321], [2.79, 2.785, 22.7], [7.137, 8.886, 18.258], [4.478, 5.04, 18.5], [6.287, 1.348, 21.175], [7.857, 5.095, 17.685], [3.005, 5.976, 14.512], [8.041, 3.931, 22.275], [5.465, 1.469, 15.219], [3.964, 9.744, 17.931], [5.238, 3.539, 12.236], [9.789, 1.344, 21.174], [4.539, 5.182, 20.689], [7.345, 5.127, 14.957], [1.208, 1.26, 11.425], [2.798, 3.838, 15.829], [5.931, 3.706, 18.774], [6.171, 0.552, 16.787], [1.257, 8.843, 18.288], [8.024, 8.816, 14.892], [7.13, 2.349, 14.739], [5.237, 7.868, 13.051], [5.244, 5.993, 14.84]]}, "notes_on_the_results": {"known_limit": "Where our DFT code holds a lanthanide's 4f shell in the core, it uses pslibrary's PAW files with an added f projector. That projector was set by agreement with VASP, so a repeat in VASP isn't wholly independent. "}, "run_times": ["melt and quench of 2 cells with the learned potential PET-MAD, 64 runs (153 atoms): 2,595 to 5,361 s each on 4 vCPUs (AMD EPYC, Intel Xeon).", "r²SCAN relaxation in our DFT code, 128 runs (153 atoms): 208 to 2,687 s each on 16 vCPUs (AMD EPYC, Intel Xeon).", "HSE06 single point in our DFT code, 4 runs (153 atoms): 413 to 945 s each on 16 vCPUs (AMD EPYC, Intel Xeon)."]}